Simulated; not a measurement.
{"formula": "Rb3Sm3US8", "space_group": "R-3m", "property": "magnetic ground state among collinear orders", "method": {"name": "r²SCAN+rVV10", "program": "Our DFT code, and our DFT code for spin–orbit coupling", "known_error": "On compounds of Ce, Yb and the actinides in our tests, it told rightly whether a magnet has a net moment or is an antiferromagnet in 29 of 41, and gave moments to 30 of 43 that have no magnetic order. Its competing phases and elements may have used any of our builds. Put on one zero, their energies agreed within 0.13 meV per atom in nine of ten, but about one magnetic run in fifty ended in another state."}, "notes": ["The moments are spins alone, and a site's is that within a sphere whose radius is about 0.4 of its atom's shortest bond.", "The values with spin–orbit coupling rest on a further run, with no atom moved and the spins started along c. All the others leave it out. A small change in an actinide's spin doesn't show that the coupling matters little.", "Sm is calculated as trivalent, with its 4f electrons held in the core, so their moment and levels are left out. Its PAW file is pslibrary's, regenerated with an added f projector that was set by agreement with VASP.", "Sm's empty 4f level may really lie below the conduction band, and narrow the gap.", "A partly filled 5f shell has several states in r²SCAN, and a calculation can end in one that is up to 0.1 eV per atom above the lowest, with another gap and another ranking of the magnetic orders.", "The moments on uranium are the spins alone, without the orbital moment, which opposes the spin and is usually as large or larger. The real moments on uranium, and their order, may be quite different, or they may vanish.", "The fillings of the 5f orbitals in these states weren't compared, so some of the difference between them may not be a coupling of the spins.", "r²SCAN puts the filled 5f levels of uranium too high and the empty ones too low, so the real gap may be much wider than r²SCAN's."], "caution": "Some of these results are doubtful; see the notes after them.", "values": {"magnetic_order_without_4f_moments": "antiferromagnetic", "kind_of_order_is_decided_in_this_method": true, "net_moment_without_4f_moments_μB_per_formula_unit": 0.0, "site_moments_without_4f_moments_μB": {"U": [1.91, -1.91]}, "with_spin_orbit": {"sizes_of_spin_moments_without_4f_moments_μB": {"U": 1.77}}, "without_it_on_the_same_k_points": {"sizes_of_spin_moments_without_4f_moments_μB": {"U": 1.91}}, "list_of_orders_from_another_structure_or_filling": [{"order": "the ground state's order (spins opposed in half of the U–U pairs at 8.19 Å and none at 9.04 Å)", "energy_meV_per_magnetic_atom": -74}, {"order": "spins opposed in none of the U–U pairs at 8.19 Å and all at 9.04 Å", "energy_meV_per_magnetic_atom": -52}, {"order": "parallel spins", "energy_meV_per_magnetic_atom": 0}, {"order": "spins opposed in all of the U–U pairs at 8.19 Å and none at 9.04 Å", "energy_meV_per_magnetic_atom": 2.1}]}, "structure": {"cell": {"a": 8.196, "c": 23.123}, "sites": [["Rb", "9d", 0.5, 0, 0.5], ["Sm", "9e", 0.5, 0, 0], ["U", "3a", 0, 0, 0], ["S", "6c", 0, 0, 0.268], ["S", "18h", 0.1622, 0.8378, 0.0635]], "relaxed_in": "r²SCAN+rVV10", "starting_structure": "a calculated one from the Alexandria database"}, "ground_state": {"method": "r²SCAN+rVV10", "program": "Our DFT code, and our DFT code for spin–orbit coupling", "energy_above_hull_meV_per_atom": 9}, "notes_on_the_results": {"notes": ["The earlier builds can't add it with PAW files that hold 4f electrons in the core. The runs started from the ground state's moments, but not from its filling of the f orbitals, and may have ended in another. The two runs' gaps are 0.89 eV with the coupling and 0.99 eV without it, and the gap that is given adds that change to the ground state's own. The run with the coupling was started afresh, and also from the state without it. They ended up to 0.2 meV per atom apart, and the lowest is given, though there may be lower states. The spins' common axis was held where it started, and another may be lower in energy.", "By their coarse meshes of k-points, the list's energies can be several meV off.", "The runs in the list of orders had another structure, spin state or filling of the orbitals than the ground state, so their energies don't measure the coupling of its spins.", "Spins are opposed in 2/3 of the U–U pairs at 8.20 Å and in 1/3 at 9.04 Å. The spins form alternating (101) layers, 6.8 Å apart. With its spins parallel, the net moment is 2.00 μB per formula unit, which counts the spin outside the spheres too.", "This is the lowest state found from 12 collinear starts. The list's distances and energies, per U, are from rougher runs with fewer k-points, on one structure close to the final one. With the two compared states relaxed and with the full k-points, this state lies 24 meV per U below parallel spins. The list leaves out further states, from +2.1 up.", "Parallel spins gain 101 meV per U on leaving the crystal's symmetry, under which the electrons share a degenerate level's orbitals equally. That comes from filling some of those orbitals rather than others, together with the distortion, and mostly from the filling if the atoms hardly move. The comparison of the orders allows for it.", "Spin–orbit coupling, which the search of orders leaves out, splits an f shell's levels by itself, so the real crystal may gain nothing by distorting."]}}